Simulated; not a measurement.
{"formula": "Pd5Cu2Sn", "space_group": "I4/mmm", "property": "electric field gradients and quadrupole couplings", "method": {"name": "r²SCAN", "program": "our DFT code", "known_error": "In our tests on 74 crystals, 83 quadrupole couplings of various elements lay typically 10% from the measured ones, and within 25% four times in five, though small ones can be far off."}, "notes": ["The gradients are for atoms at rest. Vzz is the tensor's principal value of largest size. A coupling is the size of eQVzz/h, for the isotope's tabulated quadrupole moment Q (Stone, IAEA, INDC(NDS)-0833, 2021). A site's number counts its element's sites in the structure's order.", "Spin–orbit coupling is left out, which can move the gradients at and beside Sn. In our tests it moved some heavy elements' by next to nothing, and Bi's in Bi₂Se₃ by over half."], "caution": "Some of these results are doubtful; see the notes after them.", "structure": {"cell": {"a": 6.363, "c": 5.864}, "sites": [["Pd", "2a", 0, 0, 0], ["Pd", "8f", 0.25, 0.25, 0.25], ["Cu", "4c", 0, 0.5, 0], ["Sn", "2b", 0, 0, 0.5]], "relaxed_in": "r²SCAN", "starting_structure": "a calculated one from the Alexandria database"}, "values": {"sites": {"Pd1": {"Vzz_1e21_V_per_m2": 3.63, "asymmetry": 0.0, "isotope": "105Pd", "quadrupole_coupling_size_MHz": 58.0, "highest_NQR_line_MHz": 17.4}, "Pd2": {"Vzz_1e21_V_per_m2": 5.07, "asymmetry": 0.52, "isotope": "105Pd", "quadrupole_coupling_size_MHz": 81.0, "highest_NQR_line_MHz": 23.2}, "Cu": {"Vzz_1e21_V_per_m2": 1.68, "asymmetry": 0.55, "Vzz_axis": "at right angles to c", "isotope": "63Cu", "quadrupole_coupling_size_MHz": 8.95, "highest_NQR_line_MHz": 4.69}, "Sn": {"Vzz_1e21_V_per_m2": -1.16, "asymmetry": 0.0}}}, "ground_state": {"method": "r²SCAN", "program": "our DFT code", "energy_above_hull_meV_per_atom": 67, "magnetic_order": "none"}, "notes_on_the_results": {"notes": ["By Löwdin's projections, Cu's d orbitals hold 9.80 electrons, and dxy + dx²−y² − (dxz + dyz)/2 − dz² is +0.03, with z along the axis of Vzz. These counts move charge from anions to cations, so they compare only between sites with like neighbours, and to about 0.03 electron. A positive imbalance makes Vzz more positive, but uneven p orbitals, which aren't counted, often outweigh it.", "The gradient at Pd1 and Pd2 is what is left of large parts that cancel. In our repeats of gradients over 0.3 × 10²¹ V/m² that passed our other checks, our DFT code's and VASP's sizes differed by over a quarter at 3 of 36 sites of Pd and 12 of 55 of Pt.", "At Pd1, Pd2 and Sn, a coarser mesh of k-points may change the gradient by up to a quarter, or by 0.04 × 10²¹ V/m² where it is small."]}, "run_times": {"this_property": ["Our DFT code, r²SCAN single point with electric field gradients (8 atoms, 15×15×15 k-mesh): 20 s on 16 vCPUs (AMD EPYC).", "Our DFT code, r²SCAN single point with electric field gradients (8 atoms, 12×12×12 k-mesh): 32 s on 4 vCPUs (AMD EPYC).", "Our DFT code, r²SCAN single point (8 atoms, 9×9×9 k-mesh): 23 s on 4 vCPUs (AMD EPYC).", "Together these used 9.0 vCPU-minutes."]}}